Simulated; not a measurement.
{"formula": "Co4Ir", "space_group": "I4/m", "property": "Bader charges", "method": {"name": "r²SCAN, with Bader's analysis of the density", "program": "our DFT code", "known_error": "In our tests on over 100 crystals, our DFT code's and VASP's mean charges of an element differed by 0.01 e in the median, and by about 0.3 e at most, in perchlorates, where our DFT code's match a calculation with all the electrons."}, "notes": ["A Bader charge is not an oxidation state: in a salt it's usually smaller, and in an alloy it also counts how the atoms share the space.", "Our own script averages the atoms' charges, and gives any maximum of the density on a bond between two like atoms of a non-metal or metalloid to those atoms.", "Electrons between the atoms, as in an electride, count as an atom's unless the density has a maximum there.", "The values leave out spin–orbit coupling.", "The remaining notes are on the crystal's structure and ground state.", "r²SCAN puts the magnetic metals Cr, Fe and Co too low in energy beside many of their compounds, so one that has been made can seem unstable, most of all where that element is among its competing phases.", "The magnetic orders were compared without spin–orbit coupling, which is strong on Ir, and can change which is lowest.", "r²SCAN can give a metal moments that are too large, or that the real one lacks, and can choose the wrong order."], "values": {"mean_charges_e": {"Co": 0.21, "Ir": -0.85}, "mean_basin_volumes_Å3": {"Co": 10.5, "Ir": 17.0}}, "structure": {"cell": {"a": 5.714, "c": 3.61}, "sites": [["Co", "8h", 0.1956, 0.4016, 0], ["Ir", "2a", 0, 0, 0]], "relaxed_in": "r²SCAN", "starting_structure": "a calculated one from the Alexandria database"}, "ground_state": {"method": "r²SCAN", "program": "our DFT code", "energy_above_hull_meV_per_atom": 23, "magnetic_order": "ferromagnetic"}, "run_times": {"this_property": ["Our DFT code, r²SCAN single point with Bader charges (5 atoms, 1,440 k-points, spin-polarised): 76 s on 4 vCPUs (AMD EPYC)."]}}